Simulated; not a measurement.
{"formula": "MoPt2GeSi2", "space_group": "Pmc2_1", "property": "relaxed structure and formation energy", "method": {"name": "r²SCAN", "program": "our DFT code", "known_error": "On alloys and other crystals with few anions or none in our tests, it missed measured formation enthalpies by 0.05 eV per atom and volumes by 1.5% on average. Its competing phases and elements may have used any of our builds. Put on one zero, their energies agreed within 0.13 meV per atom in nine of ten, but about one magnetic run in fifty ended in another state."}, "notes": ["A learned potential took the relaxation's first steps, and DFT finished it. No distortion of lower symmetry was looked for, except any that an order of spins or orbitals brings, so the crystal may be unstable against one.", "The values with spin–orbit coupling rest on a further run, with no atom moved. All the others leave it out. In our tests on six compounds, our DFT code and VASP differed by 0.01 eV per atom on average in the coupling's effect on the formation energy.", "The hull is built from a list of measured and predicted phases of these elements, in the same method. Most of those were relaxed by a learned potential and then loosely by DFT, which in a few left the potential's cell as it was.", "In our tests the cohesive energies of 22 transition metals missed by 0.4 eV per atom on average, and a compound carries its elements' errors in proportion.", "The states at the Fermi level are averaged over about 0.1 eV.", "A label such as Pt1 counts that element's sites, in the structure's order.", "The formation energy is relative to bcc Mo, fcc Pt, diamond Ge and diamond Si.", "Our list of phases has no other structure of this formula, so none was compared."], "structure": {"cell": {"a": 3.541, "b": 9.236, "c": 5.542}, "sites": [["Mo", "2a", 0, 0.1087, 0], ["Pt", "2a", 0, 0.2216, 0.4933], ["Pt", "2b", 0.5, 0.4731, 0.4954], ["Ge", "2b", 0.5, 0.0657, 0.6732], ["Si", "2a", 0, 0.3735, 0.8434], ["Si", "2b", 0.5, 0.28, 0.1835]], "relaxed_in": "r²SCAN", "before_relaxation": {"source": "a calculated one from the Open Quantum Materials Database", "space_group": "Pmc2_1", "cell": {"a": 3.574, "b": 9.278, "c": 5.572}, "sites": [["Mo", "2a", 0, 0.1093, 0], ["Pt", "2a", 0, 0.2202, 0.4919], ["Pt", "2b", 0.5, 0.4718, 0.4974], ["Ge", "2b", 0.5, 0.0646, 0.6741], ["Si", "2a", 0, 0.3744, 0.8422], ["Si", "2b", 0.5, 0.2797, 0.1834]]}}, "values": {"formation_energy_eV_per_atom": -0.552, "energy_above_hull_meV_per_atom": 5, "cohesive_energy_eV_per_atom": 5.59, "band_gap_eV": 0.0, "states_at_fermi_level_per_eV_per_atom": 0.2, "unenhanced_sommerfeld_coefficient_mJ_per_K2_per_mol_of_atoms": 0.46, "density_g_per_cm3": 11.27, "volume_Å3_per_atom": 15.11, "magnetic_order": "none", "formation_energy_with_spin_orbit_eV_per_atom": -0.534, "band_gap_with_spin_orbit_eV": 0.0, "states_at_fermi_level_with_spin_orbit_per_eV_per_atom": 0.2, "dimensions_of_bonding": 3, "is_polar": true, "nearest_neighbours_Å": {"Pt–Si": 2.39, "Pt–Ge": 2.49, "Mo–Ge": 2.56}, "neighbours": {"Mo": "4 Ge (2 at 2.56 and 2 at 2.58 Å), 3 Si (2 at 2.58 and 1 at 2.60 Å) and 3 Pt (1 at 2.93, 1 at 3.00 and 1 at 3.05 Å)", "Pt1": "3 Si (1 at 2.39 and 2 at 2.52 Å), 2 Ge at 2.49 Å, 2 Pt at 2.92 Å and 3 Mo (1 at 2.93, 1 at 3.00 and 1 at 3.05 Å)", "Pt2": "6 Si at 2.42 to 2.78 Å and 4 Pt (2 at 2.82 and 2 at 2.92 Å)", "Ge": "2 Pt at 2.49 Å and 4 Mo (2 at 2.56 and 2 at 2.58 Å)", "Si1": "5 Pt (1 at 2.39, 2 at 2.42 and 2 at 2.78 Å), 1 Mo at 2.60 Å and 2 Si at 2.73 Å", "Si2": "4 Pt (1 at 2.48, 1 at 2.51 and 2 at 2.52 Å), 2 Mo at 2.58 Å and 2 Si at 2.73 Å"}, "shortest_distances_of_other_pairs_Å": {"Ge–Ge": 3.03, "Ge–Si": 3.19, "Mo–Mo": 3.42}, "lowest_mixture_of_other_formulas": [{"formula": "MoPt2Si3", "space_group": "Pmc2_1", "share_of_atoms": 0.524, "formation_energy_eV_per_atom": -0.646, "structure_is_from": "the Materials Project"}, {"formula": "Pt2Ge3", "space_group": "Pnma", "share_of_atoms": 0.278, "formation_energy_eV_per_atom": -0.408, "structure_is_from": "the Materials Project"}, {"formula": "Mo5Si3", "space_group": "I4/mcm", "share_of_atoms": 0.127, "formation_energy_eV_per_atom": -0.399, "structure_is_from": "the Materials Project"}, {"formula": "Pt2Si", "space_group": "I4/mmm", "share_of_atoms": 0.071, "formation_energy_eV_per_atom": -0.769, "structure_is_from": "the Materials Project"}], "energy_above_that_mixture_meV_per_atom": 5}, "notes_on_the_results": {"notes": ["No lower state came from starting with parallel spins.", "Its electrons could fill whole bands, but these overlap the next by at least 1.78 eV."]}, "run_times": {"relaxation_and_ground_state": ["The learned potential PET-MAD, first guess at the structure, which DFT may not use (12 atoms): 10 s on 4 vCPUs (Intel Xeon).", "Our DFT code, r²SCAN single point, 4 runs (12 atoms): from 27 s (180 k-points, light settings) to 58 s (180 k-points, spin-polarised, light settings) on 4 vCPUs (Intel Xeon), summing to 2.6 min.", "Our DFT code, r²SCAN single point (12 atoms, 504 k-points): 9 s on 16 vCPUs (AMD EPYC).", "Our DFT code, r²SCAN relaxation (12 atoms, 210 k-points, 6 steps): 11 s on 16 vCPUs (AMD EPYC).", "Our DFT code, r²SCAN single point with band energies (12 atoms, 240 k-points, bands at 224 k-points): 13 s on 16 vCPUs (AMD EPYC).", "Our DFT code, r²SCAN single point with density of states (12 atoms, 96 k-points, 768-point k-mesh for the density of states): 12 s on 16 vCPUs (Intel Xeon).", "Our DFT code, r²SCAN+SOC single point with density of states (12 atoms, 96 k-points, 768-point k-mesh for the density of states): 99 s on 16 vCPUs (Intel Xeon).", "Together these used 50 vCPU-minutes."]}}